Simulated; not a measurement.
{"material": "amorphous La₄₆Hf₃₇Zr₁₇ oxide", "nominal_atomic_percent": {"Hf": 13.36, "La": 16.61, "O": 63.9, "Zr": 6.14}, "how_its_cells_were_made": "The learned potential PET-MAD-S 1.6 cooled 6 melts of about 97 atoms (starting temperature 3900 to 4500 K) at 86 to 99 K/ps, with its pressure corrected to DFT's, to 45% of their starting temperature, and then to 300 K in a few ps. VASP, in r²SCAN+rVV10 without spin, then relaxed each glass's atoms and volume at 0 K. Springs kept the hot anions from pairing. So fast a quench leaves more disorder than a real glass has, and the composition may really crystallise or unmix.", "cell": "Number 4 of 6. One cell's values scatter about the glass's.", "atoms_in_the_cell": {"Hf": 13, "La": 16, "O": 62, "Zr": 6}, "structure": {"method": "A learned potential's quench, last relaxed in r²SCAN+rVV10 by our DFT code.", "cubic_cell_side_angstrom": 11.271, "positions_angstrom": {"Hf": [[9.3, 8.82, 1.47], [6.12, 9.53, 10.88], [3.23, 4.5, 6.07], [5.0, 9.97, 3.32], [10.66, 5.12, 5.99], [6.36, 4.5, 1.78], [4.48, 7.32, 4.97], [1.22, 8.3, 0.23], [2.11, 0.16, 1.65], [10.35, 7.58, 9.12], [0.18, 2.65, 1.04], [1.04, 8.67, 6.91], [7.64, 6.73, 4.41]], "La": [[2.65, 0.7, 9.46], [10.16, 5.57, 2.1], [5.97, 1.2, 1.17], [8.85, 3.18, 10.12], [6.71, 0.77, 8.64], [10.59, 1.67, 6.93], [5.11, 1.72, 5.05], [1.09, 4.65, 9.05], [4.8, 4.05, 9.49], [8.59, 2.37, 3.77], [3.81, 7.42, 9.06], [2.9, 4.41, 1.25], [1.43, 7.66, 3.69], [7.05, 4.37, 6.83], [8.13, 9.97, 4.79], [10.28, 10.97, 9.91]], "O": [[9.79, 10.41, 2.67], [7.2, 4.71, 11.22], [6.15, 8.41, 4.21], [7.87, 5.26, 2.96], [8.6, 7.02, 0.77], [10.49, 8.74, 10.83], [0.09, 6.78, 7.28], [8.99, 0.91, 8.42], [11.13, 7.83, 1.78], [3.81, 8.22, 3.21], [2.24, 6.9, 1.48], [8.14, 7.91, 6.07], [10.83, 9.28, 8.16], [4.83, 3.51, 6.7], [2.63, 9.54, 8.0], [3.19, 5.82, 4.63], [5.84, 7.49, 10.99], [2.62, 8.11, 5.76], [9.43, 5.81, 9.61], [4.23, 10.63, 5.1], [6.56, 11.26, 3.49], [3.13, 5.47, 7.87], [8.64, 8.04, 3.25], [4.92, 5.76, 2.14], [10.31, 3.93, 7.73], [9.61, 3.25, 1.67], [3.95, 0.24, 2.38], [0.67, 0.67, 8.5], [6.87, 3.11, 8.75], [8.73, 5.41, 5.58], [5.57, 9.29, 8.92], [2.15, 1.91, 0.64], [8.3, 8.21, 9.15], [1.01, 3.9, 2.62], [5.95, 5.91, 5.21], [7.58, 1.49, 10.88], [4.97, 7.98, 6.83], [4.45, 0.64, 7.67], [1.29, 3.99, 6.17], [9.61, 0.51, 4.98], [1.38, 10.44, 0.05], [3.24, 8.58, 11.05], [10.67, 1.81, 10.75], [0.14, 9.31, 5.27], [6.43, 6.28, 8.52], [3.18, 3.0, 4.52], [7.26, 2.33, 5.68], [4.98, 3.33, 0.65], [5.16, 0.04, 10.58], [1.0, 1.0, 5.23], [0.61, 1.26, 2.66], [1.46, 9.97, 2.87], [3.76, 5.76, 10.77], [1.05, 7.17, 9.82], [10.48, 3.31, 4.87], [2.75, 3.05, 9.35], [6.39, 2.85, 2.93], [7.95, 9.88, 0.25], [0.58, 4.39, 0.08], [11.11, 6.04, 4.26], [5.33, 9.33, 1.43], [6.65, 10.18, 6.78]], "Zr": [[0.01, 10.93, 4.01], [1.18, 2.8, 4.32], [4.39, 10.05, 6.99], [7.63, 6.5, 10.36], [4.24, 7.47, 1.19], [6.93, 8.21, 7.61]]}}, "density": {"method": "The volume that VASP's r²SCAN+rVV10 gave after the learned potential's quench.", "known_error": "It was 4% from the measured density (root mean square) in 45 oxide glasses and dense films.", "g_per_cm3": 7.05}, "thermal_conductivity": {"method": "Calculated by the harmonic theory of Allen and Feldman, in r²SCAN+rVV10 without spin, by our plane-wave PAW DFT code. That relaxed the cell's atoms again at its volume, to 0.003 eV/Å, and found its force constants by perturbation theory, at 500 eV and Γ. They were interpolated to 4×4×4 wavevectors, with the long-ranged forces of the Born charges. A mode's diffusivity sums its couplings to the others by the heat flux, and we gave that sum's delta function a Gaussian's standard deviation of 0.99 meV, which is four spacings of the lower half of the modes. The modes have Bose–Einstein statistics, and the structure is frozen at every temperature. Anharmonicity, the long free paths of sound waves, any electrons' heat and a film's interfaces are left out.", "known_error": "It usually reads low, and it failed its check on films. For about 55 bulk oxide glasses at room temperature, it gave a median 0.8 of the measured value, and 0.65 to 1.1 for eight in ten. About a quarter of those were measured as diffusivities, which we multiplied by our own heat capacities. For 19 oxide and nitride films the median was 0.8 too, but that range was 0.5 to 1.6, and it predicted the changes between one laboratory's films no better than assuming none. In–Zn and In–Ga–Zn oxides read 0.45 to 0.75, and no oxide of Hf or Zr could be checked. Other temperatures are nearly unchecked, and the cold values can be much lower still, as Si₃N₄'s was at 100 K.", "at_300_k_w_per_m_k": 0.736, "along_x_y_and_z_at_300_k_w_per_m_k": [0.758, 0.726, 0.724], "by_temperature_w_per_m_k": {"100 K": 0.397, "150 K": 0.53, "200 K": 0.625, "250 K": 0.691, "300 K": 0.736, "400 K": 0.791, "500 K": 0.821, "600 K": 0.838}}, "dielectric_response": {"method": "Perturbation theory in r²SCAN+rVV10 by our DFT code, on a shifted 2×2×2 mesh, with the ions' part from the harmonic modes at Γ. One soft mode can dominate that part in a cell.", "known_error": "These weren't themselves checked against measurements. In 356 oxide cells both constants were a median 2% above those of a method in VASP, whose static constant erred by about 25% against measured oxides. That one was 1.6 to 1.8 times too high for five of nine films with much La or Zr, and only 0.4 to 0.6 of the four highest measured constants, those of Nb₂O₅, SrTa₂O₆, LaLuO₃ and a bismuth borate.", "electronic_dielectric_constant": 4.25, "static_dielectric_constant": 21.6, "mean_born_charges_e": {"Hf": 4.84, "La": 4.19, "O": -2.57, "Zr": 4.9}}, "run_times": ["r²SCAN+rVV10 relaxation, perturbation theory with a field and Allen–Feldman sums in our DFT code (97 atoms): 718 s on 16 vCPUs (AMD EPYC)."]}